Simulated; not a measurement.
{"what": "The least recoil energy that knocks F off a surface, as in sputtering and in the ion step of plasma atomic layer etching", "surface": "a rearranged form of amorphous Al₂O₃ with F", "kick": "It's given to the F atom, along the outward normal.", "series": "Other records change the material, its ending, the modifier, its coverage, the kicked atoms or the angle.", "method": "Born–Oppenheimer molecular dynamics in plane-wave PAW DFT, with r²SCAN in VASP, a cutoff of 400 eV and no dipole correction. It has Γ alone, Gaussian smearing of 0.08 eV, whose free energy it follows, and the PAW files Al, F, H and O.", "search": "The kicked atoms are given one common velocity, and the rest start still, at 0 K. Velocity Verlet moves them on VASP's forces, with no thermostat and a time step that keeps each move under about 0.1 Å. As bonds stretch, the electrons are solved again from spin-polarised starts, and a lower state is taken. A trial near the threshold then goes back to about where that state became the lower. The energy that it still gains is added to the outward motion of the kicked atoms and their ligands. A trial ends once the leading atom has turned back, or has come clear, with whatever it carries, by 2.5 Å more than the covalent radii's sum and at least 4 Å, or by 0.8 Å less once it's over the whole slab and pulled by under 0.2 eV/Å. One that does neither in 1.6 ps or 700 steps, or that nears the slab's next image, counts as not leaving. One that is clear counts as leaving if it has energy to spare. That is its kinetic energy along the normal, less the binding that remains and the numerical drift of the total energy, of which a hot molecule, or one with atoms that weren't kicked, is charged only its rise's share. The binding comes from the slab and the fragment calculated apart, each neutral and as it stands. Kicks are tried until one that takes it off and one that doesn't lie within 6%. That assumes that a stronger kick never does less, which can fail where the atom runs into others or can take them with it. Where that seemed likely, a weaker kick was tried too.", "limits": "This is one site and one direction, and counts only the first flight. What leaves is taken to be neutral, and the electrons stay in their lowest state that was found. Their total spin is free to change, which a real flight may be too quick for, and would then cost more. There are no vibrations, which would spread the threshold, and no spin–orbit coupling, which would lower it for a heavy open-shell atom. It isn't the ion energy at which sputtering begins, since an ion passes on only part of its energy, and that has to be turned outwards.", "check_against_measurements": "Three thresholds in r²SCAN were checked against electron-beam damage. A threshold's largest part is the energy to free an atom, which was checked by 24 elements' cohesive energies, without zero-point or spin–orbit terms. In r²SCAN those are a mean of 0.36 eV (6%) off, and the differences between elements 0.51 eV (25%), of which 94% have the right sign. The three thresholds meet the marks that were set beforehand, and those differences miss theirs, of 20%. Neither check has a surface of this sort, so it's unchecked.", "slab": "Al₃₆F₈H₆O₅₃, over 111 Å². The slab was cut from a glass that the learned potential PET-MAD-S 1.6 quenched from the melt, and that r²SCAN+rVV10 relaxed to zero stress. Its lower part is held, and carries three split water molecules. That potential placed the water, and annealed the slab, and r²SCAN+rVV10 then chose among several forms. The top's F atoms took the places of the hydroxyls from four split water molecules. This is one patch of 1.1 nm² of one glass, whose sites differ from each other and from other patches'. All that, and any count in its name, describes the surface as it was first made. A further search with nothing added, on learned potentials and then in DFT, found a rearranged form, which is the start here. Its energy against the first, in eV a cell, is -1.16 in r²SCAN+rVV10, -1.45 in RPBE and -1.20 in rev-vdW-DF2. Back bonds broken: 5 Al–O and 3 Al–F. New ones: 3 Al–F and 3 Al–O. Some F has gone into the slab, down to 3.6 Å under its top cation. A real surface needn't have this form. Its lattice is r²SCAN+rVV10's, from our DFT code. Its free atoms were relaxed in r²SCAN in VASP, to a largest force of 0.04 eV/Å.", "threshold_in_r²SCAN": {"eV": 9.12, "between_eV": [8.948, 9.44], "found": "where the spare energy vanishes, by interpolation", "the_F_leaves_just_above_it_as": "F", "ratio_to_the_frozen_removal_energy": 1.19}, "the_kicked_atoms": {"about": "In r²SCAN, before the kick. Bonds are judged by distance, up to 1.25 times the covalent radii's sum, but none is counted between a compound's cations, and only one for an H on a non-metal. Bader's charges scatter by about 0.1 e between like atoms.", "kicked_mass_Da": 19.0, "depth_of_the_F_under_the_highest_atom_Å": 1.58, "bonds_to_the_rest_Å": {"F–Al": [1.82, 1.85]}, "Bader_charges_e": {"the_kicked_F": -0.87, "mean_of_the_atoms_that_hold_it": {"Al": 2.52}}, "the_slab's_gap_on_these_k_points_eV": 4.74}, "frozen_removal_energy": {"about": "The energy to take the kicked atoms far away with every atom frozen, theirs and the slab's, as single points on the r²SCAN structure. The slab and the free atoms are each neutral, and each the lowest that a few starting spins led to. The other methods start from r²SCAN's electronic states, and only rVV10 has long-range dispersion. Nothing relaxes, so it's more than a desorption energy.", "eV": {"r²SCAN": 7.66, "r²SCAN+rVV10": 7.72, "PBEsol": 7.79, "RPBE": 7.07, "HSE06": 7.42}, "the_methods": "agree that it costs energy", "spread_eV": 0.71, "spread_%_of_r²SCAN's": 9.3, "moments_in_r²SCAN_μB": {"free F": 1, "the slab that is left": 1.0}}, "trials_in_r²SCAN": [{"kick_eV": 8.948, "outcome": "F comes clear, but would fall back", "after_fs": 77, "steps_calculated": 45, "highest_rise_Å": 3.83, "kinetic_energy_along_the_normal_eV": 0.75, "binding_that_remains_eV": 0.87, "spare_eV": -0.21, "gained_by_changes_of_spin_state_eV": 0.04, "drift_of_the_total_energy_%_of_the_kick": 1.1}, {"kick_eV": 9.44, "outcome": "F leaves", "after_fs": 65, "steps_calculated": 45, "highest_rise_Å": 3.74, "kinetic_energy_along_the_normal_eV": 1.37, "binding_that_remains_eV": 0.88, "spare_eV": 0.41, "gained_by_changes_of_spin_state_eV": 0.02, "drift_of_the_total_energy_%_of_the_kick": 0.8}, {"kick_eV": 11.03, "outcome": "F leaves", "after_fs": 48, "steps_calculated": 40, "highest_rise_Å": 3.55, "kinetic_energy_along_the_normal_eV": 3.2, "binding_that_remains_eV": 0.91, "spare_eV": 2.24, "gained_by_changes_of_spin_state_eV": 0.01, "drift_of_the_total_energy_%_of_the_kick": 0.5}], "the_slowest_flight_that_left": {"about": "In r²SCAN, after the kick of 9.44 eV. The rise, the kinetic energy and the pull are along the normal, for the centre of mass of the kicked atoms with any ligands that hung on them, less any that have broken away. Their moment is that within the PAW spheres, which hold only part of it.", "columns": ["fs", "rise_Å", "kinetic_energy_eV", "the_cell's_potential_energy_eV", "pull_back_eV_per_Å", "moment_μB"], "rows": [[5.63, 0.54, 8.18, 1.27, 3.68, 0.0], [11.9, 1.07, 6.12, 3.22, 3.73, 0.0], [17.93, 1.51, 4.61, 4.58, 3.09, 0.0], [26.36, 2.04, 3.23, 5.83, 2.2, 0.0], [36.29, 2.56, 2.3, 6.66, 1.36, 0.31], [47.66, 3.07, 1.76, 7.15, 0.82, 0.43], [60.2, 3.57, 1.44, 7.52, 0.45, 0.48]], "hardest_pull_eV_per_Å": 3.96, "at_a_rise_of_Å": 0.72, "as_F_comes_clear": {"angle_from_the_normal_deg": 23, "kinetic_energy_of_its_sideways_motion_eV": 0.24, "kinetic_energy_of_the_slab_eV": 0.3, "largest_move_of_an_atom_of_the_slab_Å": 0.38}}, "least_energy_of_a_particle_that_could_give_the_kick": {"about": "By the kinematics of one elastic head-on collision, from the r²SCAN threshold. They hold only for one direct hit from behind the atom, as by an electron that has crossed a thin foil, and aren't thresholds for a plasma's ions.", "an_ion_eV": {"He": 15.9, "Ne": 9.13, "Ar": 10.4, "Kr": 15.1, "Xe": 20.6}, "an_electron_keV": 73.6}, "tests_of_the_method": {"The frozen removal energy in r²SCAN on a shifted 2×2 mesh": {"eV": 7.69, "difference_eV": 0.03, "difference_%": 0.4}}, "structure": {"about": "In Å, with atoms counted from 0.", "cell": [[10.363, 0.0, 0.0], [-0.074, 10.699, 0.0], [0.0, 0.0, 25.4]], "symbols": ["Al", "Al", "O", "O", "O", "Al", "O", "Al", "O", "O", "O", "Al", "O", "O", "O", "Al", "O", "Al", "Al", "Al", "Al", "O", "O", "O", "O", "Al", "O", "O", "O", "Al", "O", "Al", "O", "Al", "Al", "O", "O", "O", "O", "Al", "O", "O", "Al", "O", "H", "H", "O", "H", "H", "O", "H", "H", "Al", "Al", "O", "O", "O", "O", "O", "Al", "O", "Al", "Al", "O", "O", "Al", "O", "Al", "O", "Al", "Al", "O", "Al", "O", "Al", "O", "O", "Al", "Al", "O", "Al", "O", "O", "O", "Al", "O", "Al", "Al", "O", "O", "Al", "Al", "O", "O", "O", "F", "F", "F", "F", "F", "F", "F", "F"], "positions": [[1.776, 5.05, 4.104], [1.059, 2.227, 4.485], [7.309, 9.059, 3.923], [9.895, 2.857, 3.856], [2.843, 6.349, 4.106], [8.641, 10.293, 4.097], [2.407, 3.369, 4.13], [9.449, 4.684, 4.081], [7.394, 1.112, 4.008], [9.609, 8.793, 4.656], [0.419, 4.942, 5.326], [3.141, 7.388, 5.432], [5.21, 2.731, 4.013], [3.776, 9.044, 5.201], [1.708, 0.529, 4.281], [8.071, 7.672, 4.858], [9.387, 0.712, 5.424], [8.473, 2.212, 4.85], [3.864, 3.176, 5.336], [5.698, 9.097, 4.78], [2.936, 10.63, 5.5], [1.593, 7.613, 6.329], [4.031, 1.361, 5.509], [7.882, 4.029, 4.639], [8.667, 6.339, 3.703], [10.305, 8.272, 6.16], [9.011, 7.104, 6.36], [6.329, 7.542, 5.528], [4.096, 6.629, 6.674], [0.954, 4.024, 6.782], [0.801, 2.328, 6.245], [0.226, 0.58, 6.739], [2.728, 4.054, 6.619], [5.694, 1.061, 4.626], [6.879, 4.149, 6.114], [1.936, 10.629, 6.955], [9.971, 9.604, 7.252], [5.972, 10.427, 5.972], [5.134, 4.168, 6.174], [5.875, 6.843, 7.183], [7.274, 5.504, 7.122], [7.605, 2.534, 6.503], [4.009, 4.947, 7.604], [0.467, 5.129, 2.828], [0.559, 4.656, 2.0], [9.216, 6.821, 3.071], [5.081, 10.394, 3.52], [5.632, 10.403, 2.731], [5.85, 3.325, 3.611], [9.748, 10.666, 2.761], [9.607, 0.713, 2.198], [1.074, 0.032, 3.696], [8.891, 5.938, 7.686], [1.949, 7.225, 8.035], [10.119, 4.625, 7.927], [5.207, 5.763, 8.671], [2.472, 5.643, 8.563], [9.887, 1.321, 8.223], [0.261, 7.442, 8.69], [5.952, 10.183, 7.724], [2.327, 1.406, 9.437], [9.736, 4.351, 9.748], [2.55, 10.398, 8.685], [8.641, 5.891, 9.496], [2.71, 8.535, 8.901], [10.032, 9.144, 8.902], [6.325, 8.404, 8.232], [8.185, 1.786, 8.0], [0.599, 5.505, 10.536], [5.814, 2.834, 11.829], [0.463, 1.204, 9.764], [4.432, 10.56, 8.654], [5.068, 5.817, 10.424], [0.86, 10.187, 9.584], [3.581, 2.547, 9.855], [3.339, 4.043, 10.67], [8.795, 8.553, 10.0], [7.004, 8.412, 9.936], [2.828, 8.298, 10.676], [7.217, 0.479, 8.469], [8.932, 2.544, 12.015], [3.487, 6.651, 10.887], [9.433, 1.133, 10.956], [6.472, 6.938, 10.762], [2.317, 5.364, 10.32], [6.113, 4.517, 11.19], [4.944, -0.034, 10.424], [7.846, 10.913, 11.475], [4.881, 1.727, 10.744], [6.495, 9.962, 10.719], [9.962, 7.014, 10.425], [7.644, 5.523, 11.054], [8.774, 4.119, 11.288], [7.282, 1.835, 12.006], [3.63, 9.714, 11.137], [8.88, 6.652, 11.841], [1.113, 7.953, 11.174], [9.795, 2.575, 13.418], [4.32, 3.224, 8.436], [5.055, 3.026, 13.286], [8.34, 9.924, 12.709], [8.274, 3.189, 9.05], [10.861, 3.005, 10.037]], "held_atoms": [0, 1, 2, 3, 4, 5, 6, 7, 8, 9, 10, 11, 12, 13, 14, 15, 16, 17, 18, 19, 20, 21, 22, 23, 24, 25, 26, 27, 28, 29, 30, 31, 32, 33, 34, 35, 36, 37, 38, 39, 40, 41, 42, 43, 44, 45, 46, 47, 48, 49, 50, 51], "kicked_atoms": [95], "direction_of_the_kick": [0, 0, 1], "moves_of_over_0.2_Å_by_the_end_of_the_trial_at_9.44_eV": {"Al 90": [0.17, 0.01, -0.14], "Al 91": [-0.09, -0.08, 0.36], "F 95": [-0.42, -0.5, 3.74]}}, "run_times": ["r²SCAN relaxation in VASP (103 atoms): 289 s on 32 vCPUs (Intel Xeon).", "single point in VASP (r²SCAN), 7 runs (102 to 103 atoms): 47 to 374 s each on 32 vCPUs (AMD EPYC, Intel Xeon).", "single points of a free atom or molecule in VASP, in several spin states (r²SCAN) (1 atoms): 45 s on 16 vCPUs (AMD EPYC).", "a leg of a r²SCAN trajectory in VASP, 5 runs (103 atoms): 1,640 to 4,962 s each on 32 vCPUs (AMD EPYC, Intel Xeon).", "single points in VASP (r²SCAN, r²SCAN+rVV10, PBEsol, RPBE), 2 runs (102 to 103 atoms): 62 to 263 s each on 32 vCPUs (AMD EPYC, Intel Xeon).", "single points of a free atom or molecule in VASP, in several spin states (r²SCAN, r²SCAN+rVV10, PBEsol, RPBE) (1 atoms): 59 s on 16 vCPUs (AMD EPYC).", "r²SCAN single point in VASP, with Bader's charges by critic2 (103 atoms): 87 s on 32 vCPUs (AMD EPYC).", "single points in VASP (r²SCAN, HSE06), 2 runs (102 to 103 atoms): 308 to 745 s each on 32 vCPUs (AMD EPYC, Intel Xeon).", "single points of a free atom or molecule in VASP, in several spin states (r²SCAN, HSE06) (1 atoms): 47 s on 16 vCPUs (AMD EPYC)."]}